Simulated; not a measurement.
{"formula": "ScInS2", "space_group": "R-3m", "property": "point defect", "of": {"defect": "interstitial Sc"}, "method": {"name": "HSE06 supercell at one k-point, with the atoms held where r²SCAN left them after a search in PBEsol, and corrected for its size", "program": "VASP 6.6.1, with our DFT code for the band gap and the permittivities, and pydefect 0.10.1 for the correction"}, "notes": ["Charges from +3 to +1 were calculated, in a supercell of 48 atoms whose images lie 10.8 Å apart. There, at one mean-value k-point, away from Γ, VASP relaxed ten defect structures with PBEsol, and then, with r²SCAN, the best at each charge that the defect held. A relaxation stops, often at its first step in the second functional, once it is predicted to gain under 4 meV more in the first or 8 meV in the second, and that gain is counted. One that runs out of steps may have up to 50 meV left. The size correction (after Kumagai and Oba) uses a static permittivity of 44 to 119 by axis.", "Only its likeliest places were calculated, so a lower one may have been missed. Only the nearest neighbours are listed, so longer bonds may be left out."], "caution": "Some of these results are doubtful; see the notes after them.", "values": {"host_band_gap_eV": 0.83, "stable_charges": null, "transition_levels": [{"charges": "+3/+1", "above_valence_band_eV": 0.33, "below_conduction_band_eV": 0.51}, {"charges": "+1/0", "above_valence_band_eV": null, "below_conduction_band_eV": null}]}, "structure": {"cell": {"a": 3.753, "c": 22.289}, "sites": [["Sc", "3a", 0, 0, 0], ["In", "3b", 0, 0, 0.5], ["S", "6c", 0, 0, 0.2691]], "relaxed_in": "r²SCAN", "starting_structure": "a calculated one from the Alexandria database"}, "ground_state": {"method": "r²SCAN", "program": "our DFT code", "energy_above_hull_meV_per_atom": 49, "magnetic_order": "none"}, "notes_on_the_results": {"notes": ["VASP then ran HSE06 on three of the defect's structures and on the perfect cell, with the atoms held. Those are the states that were stable in r²SCAN or might become so, with any other spin that lay lowest in PBEsol but that neither of the two could hold, and the hybrid hasn't tested any other charge. The valence-band top is the perfect cell's highest level, moved by r²SCAN's step from its k-point to the true top, and the gap of 0.8 eV is HSE06's by our DFT code.", "The study in r²SCAN has these doubts. No charge more negative than +1 was calculated. The defect may rearrange again to take more carriers, so which of those are stable isn't known. The hybrid ran only on its structures, so a level beside a charge of 0 isn't settled here either.", "As the Fermi level rises through the gap, the defect's charge seems to go from +3 to +1, then 0. (+3/+1) lies 0.33 eV above the valence-band top and 0.51 eV below the conduction-band bottom. It takes more than one electron at once, but there the charge +2 lies 0.03 eV higher, so near that a negative U isn't shown. (+1/0) is shallow: no supercell had that charge, and a hydrogen-like model with a calculated band mass of 0.85 free-electron masses binds it by under 0.01 eV. No negative state was found to be stable in the gap.", "Counting from the valence-band top, the study from r²SCAN's energies, in the same gap, has (+3/+1) at 0.29 eV; (+1/0) shallow, under 0.01 eV from the conduction-band bottom by a hydrogen-like model. Not all of that study's levels are settled.", "At a charge of +3, it has 4 S at 2.55 to 2.84 Å and 3 In at 2.99 Å, and 3 In atoms have moved 0.7 to 0.8 Å away from it. At a charge of +1, it has 4 S at 2.61 to 2.80 Å and 3 In at 2.98 to 3.01 Å, and 2 In atoms have moved 0.9 Å away from it.", "Where Sc has a partly filled d or f shell, its levels are less sure, since its structures and spins come from semilocal functionals, and a hybrid too can misplace such a shell. No run was made at a charge of 0, so a deeper state there isn't ruled out. No run was made at a negative charge, since the search stops where PBEsol shows no level of the defect's own for more electrons, so such a state isn't ruled out.", "The remaining notes are on the crystal's structure and ground state.", "Another structure of this formula, one built by analogy with a form of TlScS₂, in space group P6_3/mmc, lies 7 meV per atom below the crystal.", "At its size, the gap in r²SCAN is typically 20 to 40% too narrow, by our tests, and can be under half the real one."], "on_the_method": {"known_error": "This sort of defect wasn't checked systematically, but donors' levels deeper than 0.1 eV were 0.3 eV from measured ones on average, and anion vacancies' 0.5 eV."}}, "run_times": {"this_property": ["Our DFT code, r²SCAN single point, 2 runs (4 atoms): 4 s (100 k-points) and 4 s (400 k-points) on 4 vCPUs (Intel Xeon).", "Our DFT code, HSE06 single point with band energies (4 atoms, 196 k-points, bands at 2 k-points): 23 s on 16 vCPUs (Intel Xeon).", "Our DFT code, r²SCAN single point with band energies (4 atoms, 256 k-points, bands at 4 k-points): 4 s on 4 vCPUs (Intel Xeon).", "Our DFT code, r²SCAN DFPT Γ-point phonons, permittivity and Born charges with their ground state (4 atoms, 196 k-points, further k-points of its own for the field's response): 45 s on 4 vCPUs (Intel Xeon).", "Our DFT code, r²SCAN DFPT Γ-point phonons with their ground state (4 atoms, 722 k-points): 26 s on 16 vCPUs (Intel Xeon).", "pydefect, finite-size charge corrections, 17 runs: 1 to 3 s each on 4 vCPUs, summing to 37 s.", "Its runs, timed or not, include those on the perfect crystal, and the semilocal search for the defect's structures."]}}